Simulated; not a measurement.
{"formula": "YRhIn2", "space_group": "Cmcm", "property": "electric field gradients and quadrupole couplings", "method": {"name": "r²SCAN", "program": "dft", "known_error": "In our tests on 74 crystals, 83 quadrupole couplings of various elements lay typically 10% from the measured ones, and within 25% four times in five, though small ones can be far off."}, "notes": ["The gradients are for atoms at rest. Vzz is the tensor's principal value of largest size. A coupling is the size of eQVzz/h, for the isotope's tabulated quadrupole moment Q (Stone, IAEA, INDC(NDS)-0833, 2021).", "Spin–orbit coupling is left out, which can move the gradients at and beside In. In our tests it moved some heavy elements' by next to nothing, and Bi's in Bi₂Se₃ by over half."], "caution": "Some of these results are doubtful; see the notes after them.", "values": {"sites": {"Y": {"Vzz_1e21_V_per_m2": 8.08, "asymmetry": 0.85}, "Rh": {"Vzz_1e21_V_per_m2": 4.7, "asymmetry": 0.9}, "In": {"Vzz_1e21_V_per_m2": 8.7, "asymmetry": 0.24, "Vzz_axis": "along b", "isotope": "115In", "quadrupole_coupling_size_MHz": 162, "highest_NQR_line_MHz": 27.0}}}, "structure": {"cell": {"a": 4.372, "b": 10.159, "c": 7.797}, "sites": [["Y", "4c", 0, 0.0682, 0.25], ["Rh", "4c", 0, 0.7849, 0.25], ["In", "8f", 0, 0.356, 0.0509]], "relaxed_in": "r²SCAN", "starting_structure": "a calculated one from the Alexandria database"}, "ground_state": {"method": "r²SCAN", "program": "dft", "energy_above_hull_meV_per_atom": 0, "magnetic_order": "none"}, "notes_on_the_results": {"notes": ["By Löwdin's projections, In's p orbital along the axis of Vzz holds 0.71 electrons, and the two across it 0.78 each on average. These counts move charge from anions to cations, so they compare only between sites with like neighbours, and to about 0.03 electron. In our tests an imbalance of under 0.2 electron followed the gradient poorly.", "At Y and Rh, a coarser mesh of k-points may change the gradient by up to a quarter, or by 0.04 × 10²¹ V/m² where it is small.", "Where the asymmetry is near 1, Vzz's sign and axis say little."]}, "run_times": {"this_property": ["r²SCAN single point with electric field gradients, 2 runs (8 atoms): 11 s (1,024 k-points) and 21 s (2,240 k-points) on 16 vCPUs (AMD EPYC).", "r²SCAN single point (8 atoms, 540 k-points): 26 s on 4 vCPUs (AMD EPYC).", "Together these used 10 vCPU-minutes."]}}